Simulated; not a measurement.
{"material": "amorphous Ge₃₈Sb₁₅Te₄₇", "family": "selector and phase-change alloys", "design": {"base": "Te", "second": "Sb", "second_percent": 15, "third": "Ge", "third_percent": 38, "fourth": null, "fourth_percent": 0}, "nominal_atomic_percent": {"Ge": 38.0, "Sb": 15.0, "Te": 47.0}, "method": "One cell of this glass, which learned potentials quenched from the melt and DFT then relaxed. One cell's values scatter about the glass's. The melts were cooled under a load, which was chosen to bring six trial glasses near their measured densities. So fast a quench leaves more disorder than a real glass has, and the composition may really crystallise or unmix. VASP then calculated the cells in r²SCAN+rVV10 at one k-point, without spin. A cell counts as relaxed if no force is over 0.15 eV/Å. A learned potential proposes how the ions follow a strain or a field, and directions in which it slides are pinned. That can leave one cell's modulus a fifth too high. The moduli are Voigt's averages, an upper bound. Neighbours are counted within 0.4 Å of the sum of their covalent radii but not across four-membered rings, and their means are over the atoms. The mean bond length averages each kind of bond's median. The formation energy is from the elements' crystals and molecules, whose runs had their own cutoff and k-meshes, with no correction. The electrons' responses are plain r²SCAN's. The spectrum is of independent electrons on a finer mesh, with the empty bands raised by HSE06's shift. Tauc's line is fitted where α is 100,000 to 400,000 per cm. The index is at 1550 nm, from that spectrum alone. The index leaves out the defects' absorption, below the Tauc gap or under 0.25 eV in r²SCAN. A nearly gapless cell's index can be a fifth from the others'.", "check_against_measurements": {"summary": "Against measurements on chalcogenide films and glasses, this method's mean error, and its root-mean-square error in a change, were: density 3% low and 4% (32 cases, and 1 with no value); Young's modulus 14% low and 20% (32 cases); index 7% high and 11% (18 cases); dielectric constant κ 4% high and 24% (8 cases, and 2 with no value); Tauc gap 22% low and 29% (27 cases). Over amorphous materials of all sorts, they were 1% high and 2% for 50 bond lengths, and 1% high and 13% for 53 coordination numbers. Between like materials the Tauc gap did no better than predicting no change. There were too few cases to judge dielectric constant κ. No formation energy or thermal conductivity was compared.", "properties": {"density": {"bar": "met", "least_change_taken_as_resolved": "10%"}, "Young's modulus": {"bar": "missed, with an error in a change of 20%, against a bar of 13% and 44% for predicting no change", "least_change_taken_as_resolved": "22%"}, "refractive index": {"bar": "missed, with an error in a change of 11%, against a bar of 3.5% and 22% for predicting no change", "least_change_taken_as_resolved": "13%"}, "mean bond length": {"bar": "missed, with an error in a change of 2.7% among films, against a bar of 2% and 22% for predicting no change", "least_change_taken_as_resolved": "4%"}, "mean coordination number": {"bar": "missed, with an error in a change of 13% (15% among films), against a bar of 10% and 69% for predicting no change", "least_change_taken_as_resolved": "17%"}}, "failed": {"Tauc gap, between like materials": "an error in a change of 29%, against a bar of 9% and 24% for predicting no change"}}, "atoms_in_the_cell": {"Ge": 37, "Sb": 14, "Te": 46}, "density_g_per_cm3": 5.712, "youngs_modulus_gpa": 30.329, "mean_coordination": 2.99, "mean_bond_length_angstrom": 2.758, "formation_energy_ev_per_atom": 0.068, "refractive_index": 5.173, "tauc_gap_ev": 0.314, "bulk_modulus_gpa": 22.149, "shear_modulus_gpa": 11.924, "hse06_gap_between_levels_at_gamma_ev": 0.366, "failures": ["It gave no response to a field. Its gap in r²SCAN is under 0.25 eV, which is too narrow for a finite field."], "structure_from_the_learned_potential": {"cubic_cell_side_angstrom": 14.37, "positions_angstrom": {"Ge": [[3.982, 9.691, 1.205], [2.759, 6.978, 4.282], [10.262, 3.538, 10.614], [11.144, 9.272, 4.739], [10.924, 2.485, 12.86], [0.523, 13.321, 8.983], [13.832, 2.144, 10.619], [2.454, 2.343, 8.435], [8.092, 8.943, 6.928], [5.728, 10.146, 7.897], [4.943, 11.72, 2.287], [10.971, 7.039, 12.246], [3.0, 10.51, 4.839], [6.451, 13.021, 11.288], [8.18, 9.728, 1.6], [5.214, 6.111, 12.262], [3.899, 0.416, 4.552], [9.178, 10.966, 3.563], [1.546, 12.573, 13.228], [12.505, 13.563, 3.692], [3.074, 9.29, 10.58], [7.738, 3.859, 13.827], [1.654, 8.619, 1.271], [12.158, 11.482, 12.207], [10.205, 2.422, 2.994], [5.698, 12.517, 0.108], [11.156, 9.068, 8.806], [11.372, 13.657, 11.261], [2.915, 1.002, 0.622], [6.931, 12.298, 3.732], [13.195, 7.594, 8.752], [6.809, 3.315, 8.948], [2.07, 10.315, 7.192], [4.192, 6.43, 8.01], [7.485, 13.584, 7.78], [7.604, 1.156, 5.621], [6.103, 8.42, 1.07]], "Sb": [[5.164, 4.219, 14.288], [14.129, 5.763, 0.164], [5.166, 4.352, 4.856], [1.422, 5.573, 10.829], [10.414, 5.495, 6.177], [8.777, 5.28, 1.512], [1.587, 0.28, 6.208], [12.267, 10.063, 0.271], [5.999, 5.95, 2.063], [0.518, 2.359, 4.54], [12.461, 2.646, 6.175], [9.702, 7.82, 0.449], [0.367, 12.433, 4.807], [8.827, 1.409, 14.097]], "Te": [[7.582, 11.329, 9.488], [5.346, 0.622, 13.803], [0.27, 11.412, 1.01], [13.491, 7.966, 12.771], [0.962, 8.869, 3.971], [2.5, 4.996, 5.937], [6.892, 8.125, 13.008], [8.789, 0.239, 11.405], [3.869, 4.385, 9.916], [12.745, 0.647, 13.068], [11.523, 4.584, 14.275], [8.993, 7.603, 4.688], [13.754, 1.016, 2.301], [5.183, 2.072, 6.557], [1.655, 7.993, 8.427], [10.416, 9.74, 11.228], [12.094, 5.394, 10.242], [10.716, 0.564, 5.083], [3.909, 10.957, 13.141], [12.031, 7.766, 2.212], [5.428, 8.13, 9.829], [8.126, 4.85, 11.396], [10.188, 10.753, 7.017], [2.823, 13.242, 2.353], [5.646, 0.393, 9.404], [12.379, 0.183, 8.954], [10.775, 12.463, 1.968], [6.999, 0.447, 3.084], [1.862, 0.869, 10.66], [3.394, 11.799, 8.857], [13.903, 11.093, 7.155], [3.402, 2.544, 2.861], [0.194, 3.826, 8.41], [0.981, 3.707, 12.889], [9.24, 7.253, 8.651], [6.621, 5.593, 7.088], [4.807, 8.449, 4.968], [11.947, 4.376, 3.861], [12.804, 7.165, 6.15], [0.199, 11.345, 11.079], [2.866, 7.317, 12.722], [9.389, 2.619, 8.322], [5.642, 12.427, 6.016], [8.104, 11.582, 14.013], [8.329, 3.554, 4.6], [2.703, 6.067, 1.887]]}}, "structure_relaxed_by_dft": {"cubic_cell_side_angstrom": 14.395, "positions_angstrom": {"Ge": [[3.976, 9.646, 1.137], [2.635, 7.061, 4.346], [10.27, 3.42, 10.477], [11.042, 9.329, 4.655], [10.988, 2.438, 12.824], [0.508, 13.359, 9.126], [13.852, 2.122, 10.852], [2.679, 2.112, 8.698], [7.969, 8.937, 6.843], [5.487, 10.233, 8.001], [5.008, 11.602, 2.333], [11.04, 7.027, 12.123], [3.035, 10.569, 4.966], [6.465, 13.052, 11.354], [8.236, 9.794, 1.487], [5.337, 6.091, 12.368], [4.005, 0.415, 4.501], [9.231, 10.93, 3.499], [1.503, 12.68, 13.225], [12.588, 13.67, 3.698], [2.962, 9.273, 10.874], [7.828, 3.885, 13.87], [1.629, 8.562, 1.289], [12.064, 11.546, 12.244], [10.221, 2.232, 2.933], [5.765, 12.553, 0.173], [11.077, 9.007, 8.71], [11.323, 13.73, 11.29], [2.874, 0.843, 0.668], [6.945, 12.187, 3.865], [13.125, 7.505, 8.535], [6.78, 3.308, 8.788], [2.029, 10.32, 7.319], [4.148, 6.248, 8.315], [7.526, 13.543, 7.872], [7.719, 1.236, 5.569], [6.145, 8.448, 0.99]], "Sb": [[5.239, 4.3, 0.067], [14.102, 5.876, 0.149], [4.947, 4.452, 4.937], [1.465, 5.39, 10.886], [10.413, 5.379, 5.89], [8.899, 5.405, 1.471], [1.665, 0.415, 6.128], [12.303, 10.088, 0.294], [6.17, 6.058, 2.16], [0.756, 2.475, 4.301], [12.664, 3.019, 5.978], [9.742, 7.905, 0.281], [0.393, 12.517, 4.845], [8.846, 1.366, 14.141]], "Te": [[7.482, 11.298, 9.547], [5.369, 0.655, 13.935], [0.293, 11.453, 0.974], [13.545, 7.996, 12.672], [0.939, 9.065, 4.0], [2.335, 5.053, 6.056], [7.016, 8.197, 12.947], [8.755, 0.367, 11.406], [4.033, 4.161, 10.267], [12.741, 0.518, 13.209], [11.617, 4.556, 14.239], [8.894, 7.653, 4.551], [13.813, 1.065, 2.222], [5.284, 2.094, 6.521], [1.486, 8.024, 8.613], [10.443, 9.717, 11.139], [12.135, 5.413, 10.091], [10.975, 0.742, 5.269], [3.926, 11.045, 13.173], [12.053, 7.836, 2.184], [5.266, 8.204, 9.931], [8.092, 4.717, 11.337], [10.114, 10.767, 6.989], [2.907, 13.155, 2.466], [5.646, 0.408, 9.439], [12.423, 0.236, 9.047], [10.769, 12.593, 1.99], [7.104, 0.294, 3.08], [1.851, 0.798, 10.932], [3.343, 11.903, 8.975], [13.906, 11.217, 7.226], [3.496, 2.571, 2.726], [0.401, 3.617, 8.625], [0.924, 3.661, 13.057], [9.143, 7.24, 8.58], [6.527, 5.68, 7.087], [4.784, 8.452, 4.906], [11.885, 4.382, 3.553], [12.872, 6.985, 5.974], [0.101, 11.428, 11.13], [2.934, 7.261, 12.848], [9.338, 2.568, 8.137], [5.578, 12.565, 6.093], [8.202, 11.719, 13.981], [8.24, 3.536, 4.275], [2.607, 6.042, 2.011]]}}, "run_times": ["melt and quench on a learned NEP in LAMMPS, and an anneal on PET-MAD-S 1.6, 6 runs (97 to 103 atoms): 684 to 1,153 s each on 4 vCPUs (AMD EPYC, Intel Xeon).", "r²SCAN+rVV10 relaxation in VASP, 6 runs (97 to 103 atoms): 594 to 1,274 s each on 16 vCPUs (AMD EPYC, Intel Xeon).", "r²SCAN response to a field in VASP, with no result, 2 runs: 77 to 100 s each on 16 vCPUs (AMD EPYC).", "r²SCAN+rVV10 elastic constants in VASP, 6 runs (97 to 103 atoms): 901 to 1,356 s each on 16 vCPUs (AMD EPYC, Intel Xeon).", "HSE06 levels in VASP, 4 runs (97 to 103 atoms): 156 to 191 s each on 16 vCPUs (AMD EPYC, Intel Xeon).", "r²SCAN optical spectrum in VASP, 4 runs (97 to 103 atoms): 507 to 706 s each on 16 vCPUs (AMD EPYC, Intel Xeon).", "r²SCAN response to a field in VASP, 2 runs (103 atoms): 1,828 to 4,593 s each on 16 vCPUs (AMD EPYC, Intel Xeon).", "r²SCAN+rVV10 force constants in VASP, 2 runs (103 atoms): 599 to 694 s each on 16 vCPUs (AMD EPYC)."]}